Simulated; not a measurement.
{"formula": "Mg(AsF6)2", "space_group": "P-1", "property": "refractive index and optical absorption", "method": {"name": "r²SCAN+rVV10 by independent particles, moved to HSE06's gap, without excitons, local fields, phonons or spin–orbit coupling", "program": "dft", "known_error": "In our tests on 54 crystals with direct gaps over 1.2 eV, it missed the refractive index measured below the gap by 3% on average, while Abbe numbers were about a quarter too high, and absorption near the edge was often only half the measured."}, "notes": ["Local fields would lower the index and the absorption most for light polarised perpendicular to its layers. In our tests on four layered semiconductors, that index less the one within the layers was 0.2 to 0.6 too high, so a large birefringence may be half the real one, and a small one many times too small or of the wrong sign.", "The onsets rest on HSE06's gap, which is too narrow in such halides, and leave out excitons, which lower a real edge and so take back part of that error. In our tests on five, that gap lay from 1.5 eV under the measured edge of absorption to 0.3 above it.", "The remaining notes are on the crystal's structure and ground state.", "The gap of a halide in r²SCAN+rVV10 is typically 25 to 35% too narrow, by our tests."], "structure": {"cell": {"a": 4.818, "b": 5.165, "c": 8.346, "alpha": 74.37, "beta": 89.49, "gamma": 62.41}, "sites": [["Mg", "1a", 0, 0, 0], ["As", "2i", 0.2638, 0.5054, 0.7395], ["F", "2i", 0.0197, 0.2743, 0.427], ["F", "2i", 0.0168, 0.7229, 0.8689], ["F", "2i", 0.0825, 0.2668, 0.8056], ["F", "2i", 0.4407, 0.7292, 0.7091], ["F", "2i", 0.4651, 0.7361, 0.0679], ["F", "2i", 0.4865, 0.7393, 0.3595]], "relaxed_in": "r²SCAN+rVV10", "starting_structure": "a guess, made by putting other elements into another crystal's structure, and relaxing or resizing it with learned potentials"}, "values": {"refractive_index_at_long_wavelengths": 1.44, "electronic_permittivity": 2.07, "refractive_index_at_589_nm": 1.45, "birefringence_at_long_wavelengths": 0.002, "birefringence_at_589_nm": 0.001, "abbe_number": 100, "onset_of_direct_absorption_at_1_per_μm_eV": 7.9, "onset_above_band_gap_eV": 0.16, "onset_of_direct_absorption_at_10_per_μm_eV": 8.5, "direct_absorption_at_589_nm_per_μm": 0, "efficiency_of_an_ideal_solar_cell_0.5_μm_thick_by_direct_absorption_percent": 0.0}, "ground_state": {"method": "r²SCAN+rVV10", "program": "dft", "energy_above_hull_meV_per_atom": 0, "magnetic_order": "none"}, "notes_on_the_results": {"notes": ["Every transition is moved up by 1.64 eV, which makes the least direct gap 7.77 eV, as in HSE06. The band gap in HSE06 is 7.74 eV, and without phonons nothing is absorbed between the two.", "The transition across r²SCAN+rVV10's least direct gap, at Γ, is weak: its Kane energy 2|p|²/m is 0.11 eV, as a mean over polarisations. That is summed over the 2 transitions within about 0.03 eV of the lowest. The first transition at that point whose mean Kane energy is 1 eV or more lies 0.41 eV higher.", "Some polarisation reaches 1 per μm at 7.84 eV, and at 8.14 eV all of them do, a spread of 0.30 eV. The first polarisation lies at 54° from b and the last at 37° from c, 79° apart.", "Up to 15 eV, the mean ε₂, smoothed, has peaks of 1.3 at 9.5 eV and 4.6 at 13.5 eV."]}, "run_times": {"this_property": ["HSE06 single point with band energies (15 atoms, 32 k-points, bands at 2 k-points): 15 s on 16 vCPUs (AMD EPYC).", "r²SCAN+rVV10 single point with independent-particle optics, 2 runs (15 atoms, 108 k-points): 11 s (1 k-point for the optics, 29 empty bands) and 87 s (44 empty bands) on 16 vCPUs (AMD EPYC).", "Together these used 30 vCPU-minutes."]}}